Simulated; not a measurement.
{"material": "Si₀.₅₆₂₅Ge₀.₄₃₇₅/Ge₀.₉₃₇₅Sn₀.₀₆₂₅ on Ge(001)", "family": "junctions of silicon, germanium and tin", "design": {"substrate": "Ge", "face": "001", "first": "Si0.5625Ge0.4375", "second": "Ge0.9375Sn0.0625"}, "junction": "Si₀.₅₆₂₅Ge₀.₄₃₇₅/Ge₀.₉₃₇₅Sn₀.₀₆₂₅ on Ge(001)", "substrate": "Ge", "face": "001", "method": "VASP. Each layer is strained to the substrate's lattice and relaxed in r²SCAN+rVV10. Its band edges are HSE06's, plus the shift that spin–orbit coupling gives the valence edge in r²SCAN. A superlattice of the two, relaxed in r²SCAN, lines them up. An alloy's conduction edge is the centre of its lowest unfolded valley. Its valence edge comes from the centre of its cell's three top levels, split again by the standard three-band formula, with its parents' calculated splitting under this strain and the cell's own strength of spin–orbit coupling.", "check_against_measurements": {"summary": "Against 19 measured junctions on (001), the barrier for holes missed by 0.10 eV on average, which passed narrowly. Most were measured by only one laboratory each, 17 have pure silicon as one side, and only three differ in tin, by up to 10%. The four barriers for electrons all join silicon to alloys with at most 35% germanium, so those in germanium-rich or tin alloys are unchecked, as are junctions of germanium with its tin alloys, the (110) face and the gaps.", "properties": {"barrier for holes": {"bar": "met", "least_change_taken_as_resolved": "0.2 eV"}, "barrier for electrons": {"bar": "missed, with only four measured junctions against the six needed, though those were 0.05 eV off on average", "least_change_taken_as_resolved": "0.2 eV"}}}, "limits": "The atoms are at rest and the interfaces abrupt. Each layer is taken as coherent and uniform, whether or not it could be grown so. This method's gaps are mostly too small, by up to about 0.3 eV in cubic III–V compounds, 0.5 in cubic II–VI ones and 0.9 in ZnO, so it can close a narrow gap that is really open. Against the centre of the top levels in cells of 256 atoms, in r²SCAN without spin–orbit coupling, an alloy's valence edge was mostly within 0.04 eV, but up to 0.12 too low in alloys of very unlike anions, whose highest, partly localised level lay up to 0.18 above it. The small cell also mixes the valleys, so the conduction edge can lie 0.3 eV above the cell's lowest level, and is then uncertain by about 0.1.", "definition": "A barrier is the step in energy that a carrier meets in passing from the first layer into the second, as the mean of the superlattice's two interfaces. For electrons it is the second layer's conduction edge less the first's, and for holes the first layer's valence edge less the second's.", "barriers_eV": {"HSE06": {"electrons": 0.354, "holes": -0.356}, "HSE06 with spin–orbit coupling": {"electrons": 0.354, "holes": -0.448}}, "alignment_as_calculated": "of type II, with electrons in the first layer and holes in the second, whose edges lie 0.19 eV apart (within the method's error of touching)", "first_layer": {"material": "Si0.5625Ge0.4375", "cell": "one special quasirandom structure of 32 atoms", "unstrained_a_by_Vegards_law_A": 5.527, "mean_strain_in_plane_percent": 2.23, "strain_along_growth_axis_percent": -1.86, "mean_tensile_stress_in_plane_GPa": 3.7, "mean_bond_lengths_A": {"Ge–Ge": 2.46, "Si–Ge": 2.42, "Si–Si": 2.38}, "band_gap_eV": {"HSE06": 0.655, "HSE06 with spin–orbit coupling": 0.64}, "HSE06_valleys_above_conduction_edge_eV": {"Δ": [0.39, 0.39, 0.0], "X": [0.48, 0.5, 0.18], "L": [0.58, 0.58, 0.58, 0.58], "Γ": [1.54]}, "splitting_of_top_two_valence_bands_from_its_parents_under_this_strain_eV": 0.25, "small_cells_own_highest_level_above_the_valence_edge_eV": -0.009, "structure_before_relaxing": {"cell_A": [[7.99, 0.0, 0.0], [0.0, 7.99, 0.0], [0.0, 0.0, 10.828]], "symbols": ["Si", "Si", "Ge", "Si", "Si", "Si", "Ge", "Si", "Ge", "Si", "Si", "Si", "Ge", "Ge", "Si", "Ge", "Si", "Si", "Si", "Si", "Si", "Ge", "Si", "Ge", "Ge", "Ge", "Si", "Ge", "Ge", "Ge", "Si", "Ge"], "positions_A": [[0.0, 0.0, 0.677], [1.998, 0.0, 2.03], [1.998, 1.998, 3.384], [0.0, 1.998, 4.737], [0.0, 0.0, 6.091], [1.998, 0.0, 7.444], [1.998, 1.998, 8.797], [0.0, 1.998, 10.151], [0.0, 3.995, 0.677], [1.998, 3.995, 2.03], [1.998, 5.993, 3.384], [0.0, 5.993, 4.737], [0.0, 3.995, 6.091], [1.998, 3.995, 7.444], [1.998, 5.993, 8.797], [0.0, 5.993, 10.151], [3.995, 0.0, 0.677], [5.993, 0.0, 2.03], [5.993, 1.998, 3.384], [3.995, 1.998, 4.737], [3.995, 0.0, 6.091], [5.993, 0.0, 7.444], [5.993, 1.998, 8.797], [3.995, 1.998, 10.151], [3.995, 3.995, 0.677], [5.993, 3.995, 2.03], [5.993, 5.993, 3.384], [3.995, 5.993, 4.737], [3.995, 3.995, 6.091], [5.993, 3.995, 7.444], [5.993, 5.993, 8.797], [3.995, 5.993, 10.151]]}, "structure_after_relaxing": {"cell_A": [[7.99, 0.0, 0.0], [0.0, 7.99, 0.0], [0.0, 0.0, 10.849]], "symbols": ["Si", "Si", "Ge", "Si", "Si", "Si", "Ge", "Si", "Ge", "Si", "Si", "Si", "Ge", "Ge", "Si", "Ge", "Si", "Si", "Si", "Si", "Si", "Ge", "Si", "Ge", "Ge", "Ge", "Si", "Ge", "Ge", "Ge", "Si", "Ge"], "positions_A": [[-0.007, 0.021, 0.703], [1.99, -0.018, 2.013], [1.998, 1.982, 3.39], [-0.017, 1.96, 4.741], [0.022, -0.006, 6.075], [1.991, -0.017, 7.414], [1.967, 1.953, 8.815], [-0.018, 1.96, 10.189], [0.023, 3.972, 0.678], [1.989, 4.013, 2.064], [1.968, 6.008, 3.361], [0.002, 6.031, 4.712], [-0.009, 4.003, 6.048], [1.989, 4.015, 7.467], [1.997, 6.037, 8.786], [0.003, 6.031, 10.158], [4.001, -0.007, 0.729], [5.999, 0.002, 2.041], [5.993, 1.951, 3.419], [4.013, 1.959, 4.743], [3.974, 0.021, 6.102], [6.001, 0.003, 7.442], [6.022, 1.981, 8.843], [4.015, 1.961, 10.191], [3.973, 4.005, 0.707], [6.002, 3.992, 2.097], [6.021, 6.037, 3.391], [3.992, 6.03, 4.714], [4.004, 3.971, 6.078], [6.002, 3.991, 7.499], [5.993, 6.008, 8.814], [3.992, 6.033, 10.158]]}}, "second_layer": {"material": "Ge0.9375Sn0.0625", "cell": "one special quasirandom structure of 32 atoms", "unstrained_a_by_Vegards_law_A": 5.705, "mean_strain_in_plane_percent": -0.96, "strain_along_growth_axis_percent": 0.88, "mean_tensile_stress_in_plane_GPa": -1.5, "mean_bond_lengths_A": {"Ge–Ge": 2.447, "Ge–Sn": 2.57}, "band_gap_eV": {"HSE06": 0.653, "HSE06 with spin–orbit coupling": 0.546}, "HSE06_valleys_above_conduction_edge_eV": {"L": [0.0, 0.01, 0.01, 0.0], "Γ": [0.0], "Δ": [0.22, 0.22, 0.38], "X": [0.34, 0.39, 0.52]}, "splitting_of_top_two_valence_bands_from_its_parents_under_this_strain_eV": 0.082, "small_cells_own_highest_level_above_the_valence_edge_eV": 0.011, "structure_before_relaxing": {"cell_A": [[7.99, 0.0, 0.0], [0.0, 7.99, 0.0], [0.0, 0.0, 11.514]], "symbols": ["Ge", "Ge", "Ge", "Ge", "Ge", "Ge", "Ge", "Ge", "Ge", "Ge", "Ge", "Ge", "Ge", "Ge", "Ge", "Ge", "Ge", "Ge", "Ge", "Ge", "Ge", "Sn", "Ge", "Ge", "Ge", "Ge", "Ge", "Ge", "Ge", "Ge", "Ge", "Sn"], "positions_A": [[0.0, 0.0, 0.72], [1.998, 0.0, 2.159], [1.998, 1.998, 3.598], [0.0, 1.998, 5.038], [0.0, 0.0, 6.477], [1.998, 0.0, 7.916], [1.998, 1.998, 9.355], [0.0, 1.998, 10.795], [0.0, 3.995, 0.72], [1.998, 3.995, 2.159], [1.998, 5.993, 3.598], [0.0, 5.993, 5.038], [0.0, 3.995, 6.477], [1.998, 3.995, 7.916], [1.998, 5.993, 9.355], [0.0, 5.993, 10.795], [3.995, 0.0, 0.72], [5.993, 0.0, 2.159], [5.993, 1.998, 3.598], [3.995, 1.998, 5.038], [3.995, 0.0, 6.477], [5.993, 0.0, 7.916], [5.993, 1.998, 9.355], [3.995, 1.998, 10.795], [3.995, 3.995, 0.72], [5.993, 3.995, 2.159], [5.993, 5.993, 3.598], [3.995, 5.993, 5.038], [3.995, 3.995, 6.477], [5.993, 3.995, 7.916], [5.993, 5.993, 9.355], [3.995, 5.993, 10.795]]}, "structure_after_relaxing": {"cell_A": [[7.99, 0.0, 0.0], [0.0, 7.99, 0.0], [0.0, 0.0, 11.511]], "symbols": ["Ge", "Ge", "Ge", "Ge", "Ge", "Ge", "Ge", "Ge", "Ge", "Ge", "Ge", "Ge", "Ge", "Ge", "Ge", "Ge", "Ge", "Ge", "Ge", "Ge", "Ge", "Sn", "Ge", "Ge", "Ge", "Ge", "Ge", "Ge", "Ge", "Ge", "Ge", "Sn"], "positions_A": [[0.002, 0.001, 0.717], [1.983, 0.017, 2.181], [1.981, 2.015, 3.597], [0.015, 2.013, 5.012], [0.079, 0.014, 6.373], [1.977, 0.02, 7.878], [1.995, 2.0, 9.352], [0.015, 2.014, 10.815], [0.02, 3.995, 0.738], [1.982, 3.98, 2.182], [1.997, 5.977, 3.576], [0.015, 5.974, 5.012], [0.0, 3.975, 6.456], [1.981, 3.98, 7.89], [1.915, 5.997, 9.266], [0.024, 5.976, 10.805], [3.996, 0.086, 0.798], [6.01, 0.017, 2.181], [6.009, 1.998, 3.618], [3.978, 2.013, 5.013], [3.909, -0.001, 6.396], [6.004, 0.015, 7.895], [5.988, 2.08, 9.439], [3.975, 2.018, 10.827], [3.981, 3.916, 0.821], [6.011, 3.98, 2.182], [5.992, 5.993, 3.597], [3.978, 5.976, 5.013], [3.995, 3.993, 6.477], [6.009, 3.971, 7.9], [6.085, 5.9, 9.352], [3.98, 5.982, 10.81]]}}, "superlattice_before_relaxing": {"cell_A": [[7.99, 0.0, 0.0], [0.0, 7.99, 0.0], [0.0, 0.0, 33.539]], "symbols": ["Si", "Si", "Ge", "Si", "Si", "Si", "Ge", "Si", "Ge", "Si", "Si", "Si", "Ge", "Ge", "Si", "Ge", "Si", "Si", "Si", "Si", "Si", "Ge", "Si", "Ge", "Ge", "Ge", "Si", "Ge", "Ge", "Ge", "Si", "Ge", "Si", "Si", "Ge", "Si", "Ge", "Si", "Si", "Si", "Si", "Si", "Si", "Si", "Ge", "Ge", "Si", "Ge", "Ge", "Ge", "Ge", "Ge", "Ge", "Ge", "Ge", "Ge", "Ge", "Ge", "Ge", "Ge", "Ge", "Ge", "Ge", "Ge", "Ge", "Ge", "Ge", "Ge", "Ge", "Sn", "Ge", "Ge", "Ge", "Ge", "Ge", "Ge", "Ge", "Ge", "Ge", "Sn", "Ge", "Ge", "Ge", "Ge", "Ge", "Ge", "Ge", "Ge", "Ge", "Ge", "Ge", "Ge", "Ge", "Ge", "Ge", "Ge"], "positions_A": [[7.983, 0.021, 0.703], [1.99, 7.973, 2.013], [1.998, 1.982, 3.39], [7.973, 1.96, 4.741], [0.022, 7.984, 6.075], [1.991, 7.973, 7.414], [1.967, 1.953, 8.815], [7.972, 1.96, 10.189], [0.023, 3.972, 0.678], [1.989, 4.013, 2.064], [1.968, 6.008, 3.361], [0.002, 6.031, 4.712], [7.981, 4.003, 6.048], [1.989, 4.015, 7.467], [1.997, 6.037, 8.786], [0.003, 6.031, 10.158], [4.001, 7.983, 0.729], [5.999, 0.002, 2.041], [5.993, 1.951, 3.419], [4.013, 1.959, 4.743], [3.974, 0.021, 6.102], [6.001, 0.003, 7.442], [6.022, 1.981, 8.843], [4.015, 1.961, 10.191], [3.973, 4.005, 0.707], [6.002, 3.992, 2.097], [6.021, 6.037, 3.391], [3.992, 6.03, 4.714], [4.004, 3.971, 6.078], [6.002, 3.991, 7.499], [5.993, 6.008, 8.814], [3.992, 6.033, 10.158], [7.983, 0.021, 11.552], [1.99, 7.973, 12.862], [1.998, 1.982, 14.239], [7.973, 1.96, 15.59], [0.023, 3.972, 11.527], [1.989, 4.013, 12.913], [1.968, 6.008, 14.21], [0.002, 6.031, 15.561], [4.001, 7.983, 11.578], [5.999, 0.002, 12.89], [5.993, 1.951, 14.268], [4.013, 1.959, 15.592], [3.973, 4.005, 11.556], [6.002, 3.992, 12.946], [6.021, 6.037, 14.239], [3.992, 6.03, 15.562], [0.002, 0.001, 16.99], [1.983, 0.017, 18.455], [1.981, 2.015, 19.87], [0.015, 2.013, 21.285], [0.079, 0.014, 22.646], [1.977, 0.02, 24.151], [1.995, 2.0, 25.626], [0.015, 2.014, 27.088], [0.02, 3.995, 17.012], [1.982, 3.98, 18.455], [1.997, 5.977, 19.849], [0.015, 5.974, 21.286], [0.0, 3.975, 22.729], [1.981, 3.98, 24.163], [1.915, 5.997, 25.539], [0.024, 5.976, 27.078], [3.996, 0.086, 17.071], [6.01, 0.017, 18.454], [6.009, 1.998, 19.892], [3.978, 2.013, 21.286], [3.909, 7.989, 22.67], [6.004, 0.015, 24.168], [5.988, 2.08, 25.712], [3.975, 2.018, 27.1], [3.981, 3.916, 17.095], [6.011, 3.98, 18.455], [5.992, 5.993, 19.87], [3.978, 5.976, 21.287], [3.995, 3.993, 22.75], [6.009, 3.971, 24.173], [6.085, 5.9, 25.626], [3.98, 5.982, 27.084], [0.002, 0.001, 28.501], [1.983, 0.017, 29.965], [1.981, 2.015, 31.381], [0.015, 2.013, 32.796], [0.02, 3.995, 28.522], [1.982, 3.98, 29.966], [1.997, 5.977, 31.36], [0.015, 5.974, 32.796], [3.996, 0.086, 28.582], [6.01, 0.017, 29.965], [6.009, 1.998, 31.402], [3.978, 2.013, 32.797], [3.981, 3.916, 28.605], [6.011, 3.98, 29.966], [5.992, 5.993, 31.381], [3.978, 5.976, 32.797]]}, "superlattice_after_relaxing": {"cell_A": [[7.99, 0.0, 0.0], [0.0, 7.99, 0.0], [0.0, 0.0, 33.539]], "symbols": ["Si", "Si", "Ge", "Si", "Si", "Si", "Ge", "Si", "Ge", "Si", "Si", "Si", "Ge", "Ge", "Si", "Ge", "Si", "Si", "Si", "Si", "Si", "Ge", "Si", "Ge", "Ge", "Ge", "Si", "Ge", "Ge", "Ge", "Si", "Ge", "Si", "Si", "Ge", "Si", "Ge", "Si", "Si", "Si", "Si", "Si", "Si", "Si", "Ge", "Ge", "Si", "Ge", "Ge", "Ge", "Ge", "Ge", "Ge", "Ge", "Ge", "Ge", "Ge", "Ge", "Ge", "Ge", "Ge", "Ge", "Ge", "Ge", "Ge", "Ge", "Ge", "Ge", "Ge", "Sn", "Ge", "Ge", "Ge", "Ge", "Ge", "Ge", "Ge", "Ge", "Ge", "Sn", "Ge", "Ge", "Ge", "Ge", "Ge", "Ge", "Ge", "Ge", "Ge", "Ge", "Ge", "Ge", "Ge", "Ge", "Ge", "Ge"], "positions_A": [[7.984, -0.009, 0.696], [1.998, 7.963, 1.994], [2.0, 1.98, 3.372], [7.975, 1.958, 4.73], [0.023, 7.984, 6.071], [1.991, 7.974, 7.417], [1.967, 1.95, 8.826], [7.973, 1.957, 10.207], [0.021, 4.004, 0.682], [1.998, 4.021, 2.052], [1.978, 6.008, 3.359], [0.002, 6.033, 4.702], [7.982, 4.002, 6.044], [1.989, 4.014, 7.473], [1.997, 6.04, 8.794], [0.005, 6.035, 10.174], [4.003, 7.985, 0.686], [5.993, -0.001, 2.022], [5.993, 1.948, 3.408], [4.013, 1.956, 4.737], [3.975, 0.023, 6.105], [6.003, 0.004, 7.448], [6.024, 1.978, 8.858], [4.014, 1.958, 10.209], [3.976, 4.001, 0.673], [5.994, 3.992, 2.088], [6.014, 6.038, 3.383], [3.994, 6.031, 4.72], [4.006, 3.968, 6.081], [6.005, 3.99, 7.508], [5.995, 6.011, 8.826], [3.991, 6.037, 10.175], [7.985, 0.022, 11.579], [1.989, 7.975, 12.898], [1.996, 1.989, 14.28], [7.963, 1.985, 15.628], [0.026, 3.973, 11.542], [1.987, 4.013, 12.937], [1.964, 6.003, 14.244], [0.0, 6.006, 15.603], [4.001, 7.983, 11.607], [6.001, 0.002, 12.923], [5.994, 1.961, 14.293], [4.022, 1.985, 15.626], [3.97, 4.007, 11.573], [6.003, 3.994, 12.959], [6.025, 6.029, 14.269], [3.993, 6.006, 15.587], [0.0, -0.005, 17.001], [1.996, 0.0, 18.433], [2.0, 2.028, 19.81], [0.018, 2.019, 21.229], [0.081, 0.023, 22.617], [1.974, 0.023, 24.14], [1.994, 2.003, 25.622], [0.017, 2.02, 27.091], [-0.016, 4.0, 16.963], [1.997, 3.994, 18.366], [1.998, 5.962, 19.819], [0.019, 5.97, 21.267], [0.001, 3.968, 22.705], [1.978, 3.977, 24.151], [1.913, 5.995, 25.532], [0.026, 5.97, 27.082], [3.995, 0.017, 17.015], [5.993, -0.007, 18.437], [5.989, 2.001, 19.846], [3.975, 2.018, 21.263], [3.905, 7.991, 22.652], [6.005, 0.017, 24.157], [5.988, 2.084, 25.711], [3.971, 2.026, 27.105], [4.01, 3.98, 16.977], [5.993, 4.002, 18.423], [5.989, 5.989, 19.866], [3.972, 5.97, 21.273], [3.992, 3.991, 22.739], [6.011, 3.968, 24.159], [6.087, 5.895, 25.621], [3.977, 5.975, 27.088], [0.001, 0.002, 28.495], [1.98, 0.019, 29.958], [1.974, 1.972, 31.431], [0.001, 1.962, 32.863], [0.03, 3.993, 28.549], [1.978, 3.977, 30.035], [1.996, 6.018, 31.396], [-0.006, 6.029, 32.817], [3.997, 0.089, 28.579], [6.013, 0.023, 29.961], [6.018, 1.989, 31.423], [3.995, 1.962, 32.827], [3.968, 3.914, 28.635], [6.013, 3.975, 29.984], [5.995, 6.003, 31.375], [4.002, 6.029, 32.812]]}, "run_times": ["r²SCAN+rVV10 relaxation of a strained layer in VASP, 2 runs (32 atoms): 1,375 to 1,551 s each on 16 vCPUs (AMD EPYC).", "r²SCAN and HSE06 levels of a strained layer in VASP, 2 runs (32 atoms): 1,214 to 3,013 s each on 16 vCPUs (AMD EPYC, Intel Xeon).", "r²SCAN levels of a strained layer, without and with spin–orbit coupling, in VASP, 2 runs (32 atoms): 579 to 853 s each on 16 vCPUs (AMD EPYC, Intel Xeon).", "r²SCAN relaxation of the superlattice in VASP (96 atoms): 1,028 s on 60 vCPUs (AMD EPYC)."]}